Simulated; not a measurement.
{"formula": "KCd2F6", "space_group": "P-31m", "property": "relaxed structure and formation energy", "method": {"name": "r²SCAN", "program": "dft", "known_error": "On oxides and halides in our tests, it missed measured formation enthalpies by 0.07 eV per atom and volumes by 1% on average. Its competing phases and elements may have used any of our builds. Put on one zero, their energies agreed within 0.13 meV per atom in nine of ten, but about one magnetic run in fifty ended in another state."}, "notes": ["A learned potential took the relaxation's first steps, and DFT finished it. No distortion of lower symmetry was looked for, except any that an order of spins or orbitals brings, so the crystal may be unstable against one.", "The hull is built from a list of measured and predicted phases of these elements, in the same method. Most of those were relaxed by a learned potential and then loosely by DFT, which in a few left the potential's cell as it was.", "The states at the Fermi level are averaged over about 0.1 eV.", "The formation energy is relative to bcc K, hcp Cd and F₂ molecules.", "Our list of phases has no other structure of this formula, so none was compared.", "r²SCAN can give a metal moments that are too large, or that the real one lacks, and can choose the wrong order."], "caution": "Some of these results are doubtful; see the notes after them.", "structure": {"cell": {"a": 5.878, "c": 5.378}, "sites": [["K", "1a", 0, 0, 0], ["Cd", "2d", "1/3", "2/3", 0.5], ["F", "6k", 0.3725, 0, 0.2877]], "relaxed_in": "r²SCAN", "before_relaxation": {"source": "a calculated one from the Alexandria database", "space_group": "P-31m", "cell": {"a": 5.972, "c": 5.524}, "sites": [["K", "1a", 0, 0, 0], ["Cd", "2d", "1/3", "2/3", 0.5], ["F", "6k", 0.3704, 0, 0.2891]]}}, "values": {"formation_energy_eV_per_atom": -2.256, "energy_above_hull_meV_per_atom": 93, "cohesive_energy_eV_per_atom": 3.17, "band_gap_eV": 0.0, "states_at_fermi_level_per_eV_per_atom": 0.53, "unenhanced_sommerfeld_coefficient_mJ_per_K2_per_mol_of_atoms": 1.25, "density_g_per_cm3": 3.9, "volume_Å3_per_atom": 17.88, "magnetic_order": "ferromagnetic", "kind_of_order_is_decided_in_this_method": false, "net_moment_μB_per_formula_unit": 1.0, "dimensions_of_bonding": 3, "is_polar": false, "nearest_neighbours_Å": {"Cd–F": 2.18, "K–F": 2.68}, "neighbours": {"K": "6 F at 2.68 Å [KF₆ octahedron]", "Cd": "6 F at 2.18 Å [CdF₆ octahedron, angles 78 to 95°]", "F": "2 Cd at 2.18 Å (102° apart) and 1 K at 2.68 Å"}, "shortest_distances_of_other_pairs_Å": {"Cd–Cd": 3.39}, "lowest_mixture_of_other_formulas": [{"formula": "CdF2", "space_group": "Fm-3m", "share_of_atoms": 0.5, "formation_energy_eV_per_atom": -2.495, "structure_is_from": "the Materials Project"}, {"formula": "KCdF3", "space_group": "Pnma", "share_of_atoms": 0.278, "formation_energy_eV_per_atom": -2.707, "structure_is_from": "the Materials Project"}, {"formula": "KF3", "space_group": "Pnma", "share_of_atoms": 0.222, "formation_energy_eV_per_atom": -1.571, "structure_is_by_analogy": true}], "energy_above_that_mixture_meV_per_atom": 93}, "notes_on_the_results": {"notes": ["Through its 6 F, Cd shares edges with 3 Cd. That count leaves out K.", "The magnetic order is undecided, since a rougher run with opposed spins, which are slight within the atomic spheres, ended near or below parallel spins and wasn't followed up.", "The crystal's carriers and moments are those of holes in its anions' p bands. A functional without exact exchange spreads such holes too far, and so can a hybrid on the same symmetric structure. A real crystal would probably trap them, on single anions or in bonds between two, and not be a magnetic metal."]}, "run_times": {"relaxation_and_ground_state": ["The learned potential PET-MAD, first guess at the structure, which DFT may not use (9 atoms): 19 s on 4 vCPUs (Intel Xeon).", "r²SCAN single point, 6 runs (9 atoms): from 10 s (6×6×6 k-mesh, light settings) to 24 s (6×6×6 k-mesh, spin-polarised, light settings) on 4 vCPUs (Intel Xeon), summing to 97 s.", "r²SCAN single point, 5 runs (spin-polarised): from 3 s (18 atoms, 108 k-points, light settings) to 13 s (9 atoms, 9×9×9 k-mesh) on 16 vCPUs, summing to 42 s.", "r²SCAN relaxation (9 atoms, 7×7×7 k-mesh, spin-polarised, 7 steps): 20 s on 16 vCPUs (Intel Xeon).", "r²SCAN single point with band energies, 2 runs (9 atoms, 9×9×9 k-mesh, spin-polarised): 16 s (bands at 15 k-points) and 18 s (bands at 176 k-points) on 16 vCPUs (Intel Xeon).", "Together these used 33 vCPU-minutes."]}}